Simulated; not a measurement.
{"formula": "Cu2ZnO4", "space_group": "Fd-3m", "property": "band gap", "method": {"name": "HSE06, without phonons or spin–orbit coupling", "program": "dft", "known_error": "In our tests on nine magnetic oxides of copper, HSE06's gap was always wider than the measured one, by 1.4 eV on average."}, "notes": ["The least direct gap is taken within one spin.", "HSE06's band edges were sought on its k-mesh, at points where the ground state's bands lie at or near their edges, and where its own levels pointed to a narrower gap. So a place that symmetry doesn't fix is usually taken from those bands, and is only rough.", "HSE06 can hold up moments and open a false gap in a compound of more than divalent copper that is really a metal.", "Coordinates of k are in the reciprocal axes of the conventional cell.", "The remaining notes are on the crystal's structure and ground state.", "A non-collinear magnetic order, of which none was calculated, may be lower.", "r²SCAN can choose the wrong magnetic order, or give one to a crystal that really has none."], "values": {"band_gap_eV": 1.61, "gap_type": "indirect", "valence_top_at": "Γ", "conduction_bottom_at": "near k = (0.89, 0, 0)", "least_direct_gap_eV": 2.13, "least_direct_gap_at": "near k = (0.75, 0, 0)"}, "structure": {"origin_choice": 2, "cell": {"a": 8.268}, "sites": [["Cu", "16c", 0, 0, 0], ["Zn", "8b", 0.375, 0.375, 0.375], ["O", "32e", 0.239, 0.239, 0.239]], "relaxed_in": "r²SCAN", "starting_structure": "a calculated one from the Materials Project"}, "ground_state": {"method": "r²SCAN", "program": "dft", "energy_above_hull_meV_per_atom": 0, "band_gap_eV": 0.34, "magnetic_order": "ferromagnetic"}, "notes_on_the_results": {"notes": ["Both edges belong to the minority spin."]}, "run_times": {"this_property": ["HSE06 single point with band energies (14 atoms, 4×4×4 k-mesh, bands at 2 k-points, spin-polarised): 35 s on 16 vCPUs (AMD EPYC)."]}}